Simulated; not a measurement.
{"formula": "La6Co2In", "space_group": "C2/m", "property": "orbital make-up of the electronic states", "method": {"name": "r²SCAN, with Löwdin's projections of the states", "program": "our DFT code", "known_error": "In our tests on 61 crystals, our DFT code and VASP agreed within 0.05 eV on a centre and 1 point on a share nine times in ten, but another choice of orbitals often changes a share by 10 to 60% of itself, and typically moves a centre by 0.1 eV, or by 0.3 for an early metal's d and 0.7 for a metal's p."}, "notes": ["Our DFT code projects the states on free atoms' orbitals, made orthogonal by Löwdin's method, and our own script averages over energy, so counts and shares are approximate.", "A shell's centre is the mean energy of the middle 80% of its filled states, over all its element's atoms, and its marks are the means around their 10% and 90% points. Its count includes its share of the bonds, so a formally empty shell has one too.", "Energies are from the Fermi level, and states are counted down to −12 eV, or −17 for La 5d, In 5s and In 5p. A shell may have gaps between its marks, so its centre is a mean and needn't be a level. Weight in a distant band can pull a mark far out, and the centre too.", "Densities of states are of both spins, and are converged to about 5%, except beside narrow peaks and in dips. Those at the Fermi level are averaged over about 0.1 eV, so beside a steep edge they take in its tail.", "The rest of the states lies in shells that aren't named, such as most elements' outer s, or in no orbital, as between the atoms. Most metals' empty p shells aren't projected on, so their neighbours' counts and shares take in part of that weight.", "The d shell of La is wide enough to take in part of the neighbours' states, so its weight in the filled states and at the Fermi level can be too high.", "The f shell of La is empty in the free atom, so its count is mixed in from other states, and its weight in the filled states and at the Fermi level depends much on the projection.", "These states are calculated without spin–orbit coupling, which would split In 5p.", "The remaining notes are on the crystal's structure and ground state.", "r²SCAN puts the magnetic metals Cr, Fe and Co too low in energy beside many of their compounds, so one that has been made can seem unstable, most of all where that element is among its competing phases."], "caution": "The crystal's structure or ground state is in some doubt; see the notes after the results.", "values": {"filled_shells": {"La 5d": {"electrons_per_atom": 2.3, "centre_eV": -1.48, "lower_mark_eV": -3.1, "upper_mark_eV": -0.3}, "La 4f": {"electrons_per_atom": 0.2, "centre_eV": -1.23, "lower_mark_eV": -2.3, "upper_mark_eV": -0.2}, "Co 3d": {"electrons_per_atom": 7.9, "centre_eV": -1.72, "lower_mark_eV": -2.4, "upper_mark_eV": -0.9}, "In 5s": {"electrons_per_atom": 1.3, "centre_eV": -5.18, "lower_mark_eV": -5.5, "upper_mark_eV": -4.0}, "In 5p": {"electrons_per_atom": 2.2, "centre_eV": -1.12, "lower_mark_eV": -2.3, "upper_mark_eV": -0.3}}, "states_at_the_fermi_level_per_eV_per_atom": 0.67, "mean_states_per_eV_per_atom_in_ranges_from_the_fermi_level": {"−1.5 to 0 eV": 1.21, "−0.3 to 0 eV": 0.85, "0 to 0.3 eV": 0.81, "0 to 1.5 eV": 1.07}, "shares_at_the_fermi_level_percent": {"La 5d": 58, "Co 3d": 13, "In 5p": 9, "La 4f": 8, "the rest": 12}, "states_at_the_fermi_level_per_eV_per_atom_of_its_element": {"La 5d": 0.58, "La 4f": 0.081, "Co 3d": 0.39, "In 5s": 0.019, "In 5p": 0.53}}, "structure": {"cell": {"a": 11.223, "b": 4.997, "c": 9.185, "beta": 96.26}, "sites": [["La", "4i", 0.0994, 0, 0.3706], ["La", "4i", 0.2945, 0, 0.8805], ["La", "4i", 0.3978, 0, 0.32], ["Co", "4i", 0.255, 0, 0.6268], ["In", "2a", 0, 0, 0]], "relaxed_in": "r²SCAN", "starting_structure": "a calculated one from the Alexandria database"}, "ground_state": {"method": "r²SCAN", "program": "our DFT code", "energy_above_hull_meV_per_atom": 65, "magnetic_order": "none"}, "notes_on_the_results": {"notes": ["Within 1.5 eV of the Fermi level the density of states, per eV and atom and averaged over about 0.1 eV, is highest (2.34) at the lower end of that range. Within 1.5 eV of the Fermi level it is lowest (0.67) at the Fermi level.", "The remaining notes are on the crystal's structure and ground state.", "Another structure of this formula, one built by analogy with a form of Sm₆Co₂In, in space group Immm, lies 22 meV per atom below the crystal."]}, "run_times": {"this_property": ["Our DFT code, r²SCAN single point with density of states (9 atoms, 256 k-points, 1,800-point k-mesh for the density of states): 52 s on 16 vCPUs (AMD EPYC)."]}}